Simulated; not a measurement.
{"formula": "W4Fe2C", "space_group": "Fd-3m", "property": "electric field gradients and quadrupole couplings", "method": {"name": "r²SCAN", "program": "dft", "known_error": "In our tests on 74 crystals, none a known magnet or with a U, 83 quadrupole couplings lay typically 10% from the measured ones, but small ones can be far off, and in four salts with nearly degenerate d orbitals Fe's Mössbauer splittings were mostly 1.6 to 3 times too large."}, "notes": ["The gradients are for atoms at rest. Vzz is the tensor's principal value of largest size. A site's number counts its element's sites in the structure's order.", "Spin–orbit coupling is left out, which can move the gradients at and beside W. In our tests it moved some heavy elements' by next to nothing, and Bi's in Bi₂Se₃ by over half.", "We haven't compared a gradient at W1 and W2 with measurement, so the known error doesn't cover it.", "The gradients are those of the magnetic state, whose order, uneven filling of the orbitals or slight distortion can give a site a gradient or an asymmetry that the structure's symmetry forbids. Where it makes a site's atoms differ, the largest is given.", "The remaining notes are on the crystal's structure and ground state.", "r²SCAN puts the magnetic metals Cr, Fe and Co too low in energy beside many of their compounds, so one that has been made can seem unstable, most of all where that element is among its competing phases.", "r²SCAN can give a metal moments that are too large, or that the real one lacks, and can choose the wrong order."], "caution": "Some of these results are doubtful; see the notes after them.", "structure": {"origin_choice": 2, "cell": {"a": 11.34}, "sites": [["W", "16c", 0, 0, 0], ["W", "48f", 0.4338, 0.125, 0.125], ["Fe", "32e", 0.2092, 0.2092, 0.2092], ["C", "16d", 0.5, 0.5, 0.5]], "relaxed_in": "r²SCAN", "starting_structure": "a guess, made by putting other elements into another crystal's structure, and relaxing or resizing it with learned potentials"}, "values": {"sites": {"W1": {"Vzz_1e21_V_per_m2": 3.4, "asymmetry": 0.0}, "W2": {"Vzz_1e21_V_per_m2": 10.5, "asymmetry": 0.47}, "Fe": {"Vzz_1e21_V_per_m2": 0.49, "asymmetry": 0.0}, "C": {"Vzz_1e21_V_per_m2": -0.04}}}, "ground_state": {"method": "r²SCAN", "program": "dft", "energy_above_hull_meV_per_atom": 107, "magnetic_order": "ferromagnetic"}, "notes_on_the_results": {"notes": ["At C, a coarser mesh of k-points changes the gradient by 32%.", "Among the atoms of C, Vzz lies along 4 different directions.", "By Löwdin's projections, C's p orbital along the axis of Vzz holds 1.18 electrons, and the two across it 1.16 each on average. These counts move charge from anions to cations, so they compare only between sites with like neighbours, and to about 0.03 electron. In our tests an imbalance of under 0.2 electron followed the gradient poorly.", "At W1, W2 and Fe, a coarser mesh of k-points may change the gradient by up to a quarter, or by 0.04 × 10²¹ V/m² where it is small.", "At C the asymmetry comes out as 0.00, with Vzz along ⟨111⟩. Only Vzz is given as a value, and it shows only that the gradient is near zero, since in a metal so small a one may be mostly the k-mesh's noise."]}, "run_times": {"this_property": ["r²SCAN single point with electric field gradients, 2 runs (28 atoms, spin-polarised): 23 s (5×5×5 k-mesh) and 56 s (7×7×7 k-mesh) on 16 vCPUs.", "r²SCAN single point (28 atoms, 6×6×6 k-mesh, spin-polarised): 55 s on 16 vCPUs (Intel Xeon).", "Together these used 36 vCPU-minutes."]}}